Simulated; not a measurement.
{"formula": "Ba4PdIn", "space_group": "C2/c", "property": "relaxed structure and formation energy", "method": {"name": "r²SCAN", "program": "dft", "known_error": "On alloys and other crystals with few anions or none in our tests, it missed measured formation enthalpies by 0.05 eV per atom and volumes by 1.5% on average. Its competing phases and elements may have used any of our builds. Put on one zero, their energies agreed within 0.13 meV per atom in nine of ten, but about one magnetic run in fifty ended in another state."}, "notes": ["A learned potential took the relaxation's first steps, and DFT finished it. No distortion of lower symmetry was looked for, except any that an order of spins or orbitals brings, so the crystal may be unstable against one.", "The hull is built from a list of measured and predicted phases of these elements, in the same method. Most of those were relaxed by a learned potential and then loosely by DFT, which in a few left the potential's cell as it was.", "In our tests the cohesive energies of 22 transition metals missed by 0.4 eV per atom on average, and a compound carries its elements' errors in proportion.", "The states at the Fermi level are averaged over about 0.1 eV.", "A label such as Ba1 counts that element's sites, in the structure's order.", "The formation energy is relative to bcc Ba, fcc Pd (ferromagnetic in r²SCAN, unlike the real metal; the moments lower that metal by about 10 meV per Pd atom) and tetragonal In.", "Our list of phases has no other structure of this formula, so none was compared."], "caution": "Some of these results are doubtful; see the notes after them.", "structure": {"cell": {"a": 10.551, "b": 15.316, "c": 7.592, "beta": 121.41}, "sites": [["Ba", "8f", 0.1178, 0.173, 0.0869], ["Ba", "8f", 0.2102, 0.4372, 0.2891], ["Pd", "4e", 0, 1, 0.25], ["In", "4e", 0, 0.6351, 0.25]], "relaxed_in": "r²SCAN", "before_relaxation": {"source": "a calculated one from the Alexandria database", "space_group": "C2/c", "cell": {"a": 10.556, "b": 15.402, "c": 7.442, "beta": 118.89}, "sites": [["Ba", "8f", 0.1174, 0.1709, 0.0796], ["Ba", "8f", 0.2103, 0.4337, 0.3008], ["Pd", "4e", 0, 0.9996, 0.25], ["In", "4e", 0, 0.6328, 0.25]]}}, "values": {"formation_energy_eV_per_atom": -0.397, "energy_above_hull_meV_per_atom": 53, "cohesive_energy_eV_per_atom": 2.84, "band_gap_eV": 0.0, "states_at_fermi_level_per_eV_per_atom": 0.63, "unenhanced_sommerfeld_coefficient_mJ_per_K2_per_mol_of_atoms": 1.48, "density_g_per_cm3": 4.89, "volume_Å3_per_atom": 43.63, "magnetic_order": "ferromagnetic", "kind_of_order_is_decided_in_this_method": false, "net_moment_μB_per_formula_unit": 0.7, "dimensions_of_bonding": 3, "is_polar": false, "nearest_neighbours_Å": {"Ba–Pd": 3.36, "Ba–In": 3.6}, "neighbours": {"Ba1": "2 Pd at 3.42 and 3.43 Å, 2 In at 3.60 and 3.66 Å and 8 Ba at 3.93 to 4.44 Å", "Ba2": "2 Pd at 3.36 and 3.37 Å, 2 In at 3.67 and 3.68 Å and 8 Ba at 3.93 to 4.44 Å", "Pd": "8 Ba at 3.36 to 3.43 Å", "In": "8 Ba at 3.60 to 3.68 Å"}, "shortest_distances_of_other_pairs_Å": {"Pd–Pd": 3.8}, "lowest_mixture_of_other_formulas": [{"formula": "Ba5Pd2In", "space_group": "I4/mcm", "share_of_atoms": 0.471, "formation_energy_eV_per_atom": -0.494, "structure_is_from": "Alexandria"}, {"formula": "Ba28In11", "space_group": "Imm2", "share_of_atoms": 0.382, "formation_energy_eV_per_atom": -0.395, "structure_is_by_analogy": true}, {"formula": "Ba2Pd", "space_group": "R3m", "share_of_atoms": 0.147, "formation_energy_eV_per_atom": -0.452, "structure_is_from": "OQMD"}], "energy_above_that_mixture_meV_per_atom": 53}, "notes_on_the_results": {"notes": ["A rougher run with slight opposed spins ended close enough in energy to parallel spins that those may not be the lowest, so the kind of order isn't decided.", "DFT often gives a metal weak moments that the real one lacks, so this one's may not be real."]}, "run_times": {"relaxation_and_ground_state": ["The learned potential PET-MAD, first guess at the structure, which DFT may not use (12 atoms): 14 s on 4 vCPUs (AMD EPYC).", "r²SCAN single point, 2 runs (12 atoms): 15 s (60 k-points, light settings) and 37 s (3×3×3 k-mesh, spin-polarised) on 4 vCPUs (AMD EPYC).", "r²SCAN single point, 8 runs (12 atoms, 60 k-points, spin-polarised, light settings): 14 to 52 s each on 16 vCPUs (AMD EPYC), summing to 3.4 min.", "r²SCAN relaxation, 5 runs (12 atoms): from 21 s (192 k-points, 2 steps) to 53 s (80 k-points, spin-polarised, 7 steps) on 16 vCPUs (AMD EPYC), summing to 2.8 min.", "r²SCAN single point with band energies (12 atoms, 160 k-points, bands at 145 k-points, spin-polarised): 46 s on 16 vCPUs (AMD EPYC).", "Together these used 1.9 vCPU-hours."]}}